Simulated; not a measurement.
{"formula": "Zr4Ti", "space_group": "Ibam", "property": "relaxed structure and formation energy", "method": {"name": "r²SCAN", "program": "dft", "known_error": "On alloys and other crystals with few anions or none in our tests, it missed measured formation enthalpies by 0.05 eV per atom and volumes by 1.5% on average. Its competing phases and elements may have used any of our builds. Put on one zero, their energies agreed within 0.13 meV per atom in nine of ten, but about one magnetic run in fifty ended in another state."}, "notes": ["A learned potential took the relaxation's first steps, and DFT finished it. No distortion of lower symmetry was looked for, except any that an order of spins or orbitals brings, so the crystal may be unstable against one.", "The hull is built from a list of measured and predicted phases of these elements, in the same method. Most of those were relaxed by a learned potential and then loosely by DFT, which in a few left the potential's cell as it was.", "In our tests the cohesive energies of 22 transition metals missed by 0.4 eV per atom on average, and a compound carries its elements' errors in proportion.", "The states at the Fermi level are averaged over about 0.1 eV.", "A label such as Zr1 counts that element's sites, in the structure's order.", "The formation energy is relative to ω-Zr (lower in r²SCAN than its usual form) and ω-Ti (lower in r²SCAN than its usual form).", "Our list of phases has no other structure of this formula, so none was compared."], "values": {"formation_energy_eV_per_atom": 0.078, "energy_above_hull_meV_per_atom": 78, "cohesive_energy_eV_per_atom": 5.41, "band_gap_eV": 0.0, "states_at_fermi_level_per_eV_per_atom": 1.04, "unenhanced_sommerfeld_coefficient_mJ_per_K2_per_mol_of_atoms": 2.46, "density_g_per_cm3": 6.19, "volume_Å3_per_atom": 22.15, "magnetic_order": "none", "dimensions_of_bonding": 3, "is_polar": false, "nearest_neighbours_Å": {"Ti–Ti": 2.84, "Zr–Ti": 2.9}, "neighbours": {"Zr1": "2 Ti at 2.90 Å and 8 Zr at 2.94 to 3.41 Å", "Zr2": "2 Ti at 3.00 Å and 11 Zr at 3.03 to 3.62 Å", "Ti": "2 Ti at 2.84 Å and 8 Zr (4 at 2.90 and 4 at 3.00 Å)"}, "lowest_mixture_of_other_formulas": [{"formula": "Zr", "share_of_atoms": 0.8}, {"formula": "Ti", "share_of_atoms": 0.2}], "energy_above_that_mixture_meV_per_atom": 78}, "structure": {"cell": {"a": 5.671, "b": 13.746, "c": 5.682}, "sites": [["Zr", "8j", 0.118, 0.4049, 0], ["Zr", "8j", 0.1306, 0.1848, 0], ["Ti", "4a", 0, 0, 0.25]], "relaxed_in": "r²SCAN", "before_relaxation": {"source": "a calculated one from the Alexandria database", "space_group": "Ibam", "cell": {"a": 5.676, "b": 13.756, "c": 5.672}, "sites": [["Zr", "8j", 0.1187, 0.405, 0], ["Zr", "8j", 0.1318, 0.1852, 0], ["Ti", "4a", 0, 0, 0.25]]}}, "notes_on_the_results": {"notes": ["No lower state came from starting with parallel or opposed spins."]}, "run_times": {"relaxation_and_ground_state": ["The learned potential PET-MAD, first guess at the structure, which DFT may not use (10 atoms): 11 s on 4 vCPUs (AMD EPYC).", "r²SCAN single point, 11 runs (10 atoms): from 10 s (144 k-points, light settings) to 31 s (144 k-points, spin-polarised, light settings) on 4 vCPUs (AMD EPYC), summing to 3.7 min.", "r²SCAN single point, 7 runs (spin-polarised, light settings): from 9 s (10 atoms, 144 k-points) to 37 s (20 atoms, 72 k-points) on 16 vCPUs, summing to 2.6 min.", "r²SCAN relaxation (10 atoms, 160 k-points, 6 steps): 10 s on 16 vCPUs (AMD EPYC).", "r²SCAN single point with band energies (10 atoms, 200 k-points, bands at 162 k-points): 13 s on 16 vCPUs (AMD EPYC).", "Together these used 64 vCPU-minutes."]}}